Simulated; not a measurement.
{"material": "HfO2 with Tm on 12.5% of the cation sites and compensating vacancies on 3.12% of the O sites, stress-free", "series": ["HfO2 with 4 X on cation sites and 2 anion vacancies, in a cell of 32 formula units, stress-free: the element X changes", "Fluorite oxides with 4 Tm on cation sites and 2 anion vacancies, in a cell of 32 formula units, stress-free: the host changes", "HfO2 with 2n Tm on cation sites and n anion vacancies, in a cell of 32 formula units, stress-free: the number n changes"], "method": "Plane-wave PAW DFT in our DFT code, with static nuclei, in a neutral periodic cell of 32 formula units, Hf28Tm4O62. Structures were searched with the learned potential PET-MAD, which also proposed the steps, and relaxed on r²SCAN+rVV10's forces at the k-point (¼, ¼, ¼). Values in r²SCAN, PBEsol and LDA are each relaxed again in that functional, on its own lattice, and HSE06's are single points on the r²SCAN+rVV10 structures. Energies, gaps and charges are taken on four k-points that include Γ, after a search for lower electronic states, which also tries spin in the main method, and in the others if the gap is narrow. A gap is between the last filled and the first empty level there, a defect's included. The smooth cutoff is centred at 570 eV, or 510 eV in HSE06. The cell's edges are free and its angles held. The polar phase's long axis is a, its polar and spacer layers alternate along b, and its polar axis is c. Space groups are those of the pure oxides. The starting state was tested for a plateau by relaxing its atoms further, towards 0.001 eV/Å, and then its cell if they moved, and any fall of over 0.5 meV per formula unit was kept. The reversed states and any minimum on a route weren't tested so. The cations are in one fixed quasi-random arrangement. The 4f shell of Tm is held in the core. Coordinations are Hoppe's effective ones, with their weighted bond lengths. The dopants' and vacancies' sites aren't searched again in the reversed state, so it can differ in energy. Uniform reversal is a climbing elastic band on which the rows of anions along c are held in step, as is the ions' net shift along a and b. The atoms are otherwise free. A barrier is its top over the starting state. That top wasn't tested for a second unstable direction, so a lower way may lie beside it. The polarisation is half the charge that a reversal moves along c, by Berry phases. Those phases, and the images' and the reversed state's energies, are at (¼, ¼, ¼). The steepest slope is the field along c at which the band's own path would run downhill throughout. Nothing is relaxed in a field, so it only estimates the intrinsic coercive field. Real films switch by nuclei and moving walls, at lower fields. The free path holds no atoms, and its barrier depends on the cell's size. It was searched with PET-MAD, on which its way between the saddles rests. The other methods have only the saddle that is highest in the main one.", "known_errors": ["The checks against measurements give mean differences, for r²SCAN+rVV10 unless another method is named. Our marks were set beforehand. A value's is in brackets, and changes between compositions or stresses have to be within 50% of their size, with 80% going the right way.", "The polarisation by the tetragonal route, against spontaneous ones inferred from Y-doped HfO2 films: 12% off on 3 values (mark 20%). This met our marks.", "That polarisation, against √3 times the remanent one of (111) HfO2 films with Ce, Y or Zr: 2.1 times as large on 5 values (mark 20%); the changes are 46% off; 2 of 2 go the right way. This missed our marks. A remanent value counts only the part of a film that is polar and switches.", "The steepest slope of a uniform reversal's energy against its polarisation, on the route where it's least, against the coercive fields along c of (111) HfO2 films with Ce, Y or Zr: 7.7 times as large on 5 values (mark 50%). This missed our marks. Films switch by nuclei and moving walls.", "Barriers have no measured values. Other dopants weren't checked, nor the effects of vacancies or strain.", "VASP's r²SCAN+rVV10 differs by 4% on 22 barriers (of 74 meV per formula unit on average).", "In undoped crystals, on 24 barriers (of 106 meV per formula unit on average), the differences from the RPA are 5% for r²SCAN+rVV10, 7% for r²SCAN, 5% for PBEsol, 9% for LDA and 12% for HSE06.", "The free path is searched twice, the second time harder, and the lower sound one is kept. ", "Our DFT code warns that the Berry phases' mesh is coarse, but 2×2×4 k-points changed 15 polarisations by 0.3% at most.", "Another quasi-random arrangement of the dopants changed 48 uniform barriers by 11% on average, and 37 meV per formula unit at most."], "starting_state": {"r²SCAN+rVV10": {"a_b_c_A": [5.237, 5.051, 5.101], "volume_per_cation_site_A3": 33.73, "by_element": {"Tm": {"coordination": 6.8, "bond_A": 2.268, "bader_charge_e": 2.21}, "Hf": {"coordination": 6.5, "bond_A": 2.124, "bader_charge_e": 2.72}, "O": {"coordination": 3.4, "bond_A": 2.136, "bader_charge_e": -1.37}}, "mean_anion_shifts_from_fluorite_A": {"tetragonal_along_a": 0.309, "polar_along_c": 0.242, "antipolar_along_c": 0.239}}, "gap_eV": {"r²SCAN+rVV10": 4.28, "HSE06": 5.43}}, "uniform_reversal": {"by the tetragonal structure": {"motion": "The threefold oxygens go back through their fluorite sites, and the same layers end polar.", "barrier_meV_per_formula_unit": {"r²SCAN+rVV10": 39.3, "r²SCAN": 41.6, "PBEsol": 36.5, "LDA": 31.7, "HSE06": 37.4}, "polarisation_uC_per_cm2": {"r²SCAN+rVV10": 38.6, "r²SCAN": 37.8, "LDA": 39.6}, "steepest_slope_as_a_field_there_and_back_MV_per_cm": {"r²SCAN+rVV10": [9.7, 3.5], "r²SCAN": [10.3, 3.6], "PBEsol": [9.1, 3.3], "LDA": [7.9, 5.9]}, "reversed_state's_energy_meV_per_formula_unit": {"r²SCAN+rVV10": 33.6, "r²SCAN": 33.7, "PBEsol": 31.0, "LDA": 29.6}, "r²SCAN+rVV10": {"band": "It began as a straight one by the undistorted tetragonal structure, since a band by way of the relaxed tetragonal minimum was higher.", "anions'_mean_travel_against_the_cations_A": 0.422, "effective_charge_of_an_anion_over_that_travel_e": -1.99, "images": {"charge_switched_uC_per_cm2": [0.0, 4.6, 10.0, 16.6, 25.0, 30.2, 36.1, 43.2, 51.0, 58.1, 63.8, 71.5, 77.2], "energy_meV_per_formula_unit": [0.0, 4.1, 14.4, 26.6, 32.4, 30.5, 26.3, 25.5, 31.3, 37.4, 39.2, 36.3, 33.6], "largest_force_left_eV_per_A": 0.08}}, "top": {"r²SCAN+rVV10": {"a_b_c_A": [5.193, 5.082, 5.088], "volume_per_cation_site_A3": 33.57, "by_element": {"Tm": {"coordination": 6.9, "bond_A": 2.267, "bader_charge_e": 2.22}, "Hf": {"coordination": 6.5, "bond_A": 2.129, "bader_charge_e": 2.73}, "O": {"coordination": 3.4, "bond_A": 2.142, "bader_charge_e": -1.38}}, "mean_anion_shifts_from_fluorite_A": {"tetragonal_along_a": 0.244, "polar_along_c": -0.102, "antipolar_along_c": -0.094}}, "gap_eV": {"r²SCAN+rVV10": 4.52, "HSE06": 5.65}}}, "with the layers changing roles": {"motion": "The spacer layers turn polar as the polar ones turn into spacers. Halfway is the Pbcn structure, or the tetragonal one where the antipolar shift vanishes.", "barrier_meV_per_formula_unit": {"r²SCAN+rVV10": 50.3, "r²SCAN": 50.0, "PBEsol": 47.3, "HSE06": 47.1}, "polarisation_uC_per_cm2": {"r²SCAN+rVV10": 44.1, "r²SCAN": 42.3, "PBEsol": 43.1, "LDA": 44.1}, "steepest_slope_as_a_field_there_and_back_MV_per_cm": {"r²SCAN+rVV10": [9.2, 4.4], "r²SCAN": [10.1, 4.6], "PBEsol": [8.9, 3.8], "LDA": [8.0, 3.9]}, "reversed_state's_energy_meV_per_formula_unit": {"r²SCAN+rVV10": 38.7, "r²SCAN": 37.5, "PBEsol": 38.8, "LDA": 41.9}, "antipolar_shift_near_halfway_A": {"r²SCAN+rVV10": 0.04, "r²SCAN": 0.02, "PBEsol": 0.04, "LDA": 0.03}, "r²SCAN+rVV10": {"anions'_mean_travel_against_the_cations_A": 0.489, "effective_charge_of_an_anion_over_that_travel_e": -1.96, "images": {"charge_switched_uC_per_cm2": [0.0, 0.2, 3.3, 8.6, 14.4, 21.0, 28.4, 37.0, 48.5, 57.4, 64.4, 68.5, 76.9, 82.8, 88.2], "energy_meV_per_formula_unit": [0.0, 0.1, 2.0, 10.0, 21.3, 30.6, 34.2, 31.9, 35.6, 44.9, 49.9, 50.2, 46.5, 41.1, 38.7], "largest_force_left_eV_per_A": 0.07}}, "top": {"r²SCAN+rVV10": {"a_b_c_A": [5.21, 5.088, 5.087], "volume_per_cation_site_A3": 33.72, "by_element": {"Tm": {"coordination": 6.7, "bond_A": 2.266, "bader_charge_e": 2.21}, "Hf": {"coordination": 6.4, "bond_A": 2.123, "bader_charge_e": 2.73}, "O": {"coordination": 3.3, "bond_A": 2.138, "bader_charge_e": -1.38}}, "mean_anion_shifts_from_fluorite_A": {"tetragonal_along_a": 0.266, "polar_along_c": -0.129, "antipolar_along_c": 0.13}}, "gap_eV": {"r²SCAN+rVV10": 4.45, "HSE06": 5.57}}}, "across the cation planes": {"motion": "The threefold oxygens go on through a plane of cations, by the Pbcm structure. That moves charge the opposite way to the other two routes.", "barrier_meV_per_formula_unit": {"r²SCAN+rVV10": 182.8, "r²SCAN": 191.3, "PBEsol": 177.5, "LDA": 178.3, "HSE06": 204.6}, "polarisation_uC_per_cm2": {"r²SCAN+rVV10": 70.0, "r²SCAN": 70.4, "PBEsol": 69.7, "LDA": 70.8}, "steepest_slope_as_a_field_there_and_back_MV_per_cm": {"r²SCAN+rVV10": [24.1, 31.5], "r²SCAN": [24.8, 31.1], "PBEsol": [25.8], "LDA": [29.6]}, "reversed_state's_energy_meV_per_formula_unit": {"r²SCAN+rVV10": 19.8, "r²SCAN": 20.1, "PBEsol": 18.1, "LDA": 17.9}, "r²SCAN+rVV10": {"anions'_mean_travel_against_the_cations_A": 0.754, "effective_charge_of_an_anion_over_that_travel_e": -2.02, "images": {"charge_switched_uC_per_cm2": [0.0, 6.3, 14.3, 46.7, 70.0, 94.8, 113.7, 123.9, 133.0, 139.9], "energy_meV_per_formula_unit": [0.0, 9.6, 48.9, 102.0, 159.8, 182.7, 159.2, 119.1, 91.8, 34.1, 19.8], "largest_force_left_eV_per_A": 0.06}}, "top": {"r²SCAN+rVV10": {"a_b_c_A": [5.256, 4.993, 5.067], "volume_per_cation_site_A3": 33.24, "by_element": {"Tm": {"coordination": 6.5, "bond_A": 2.258, "bader_charge_e": 2.21}, "Hf": {"coordination": 6.2, "bond_A": 2.114, "bader_charge_e": 2.71}, "O": {"coordination": 3.2, "bond_A": 2.118, "bader_charge_e": -1.36}}, "mean_anion_shifts_from_fluorite_A": {"tetragonal_along_a": 0.337, "polar_along_c": 0.615, "antipolar_along_c": 0.614}}, "gap_eV": {"r²SCAN+rVV10": 3.81, "HSE06": 4.91}}}}, "easiest_uniform_route": {"r²SCAN+rVV10": "by the tetragonal structure", "r²SCAN": "by the tetragonal structure", "PBEsol": "by the tetragonal structure", "LDA": "by the tetragonal structure", "HSE06": "by the tetragonal structure"}, "lowest_free_path_found": {"search": "PET-MAD relaxed 14 paths, towards 3 reversed states. The one that was kept, by its r²SCAN+rVV10 top, began as the route by the tetragonal structure, taken as a moving front. It has 2 high summits in PET-MAD, of which r²SCAN+rVV10 refined 1.", "barrier_meV_per_formula_unit": {"r²SCAN+rVV10": 34.9, "r²SCAN": 35.3, "PBEsol": 32.4, "LDA": 30.0, "HSE06": 32.3}, "r²SCAN+rVV10": {"barrier_eV_per_cell": 1.12, "barrier_over_the_lowest_uniform_one": 0.89, "rows_of_oxygen_at_the_top": {"under a fifth of the way": 0, "on their way": 1, "over four fifths of the way": 7}}, "top": {"r²SCAN+rVV10": {"a_b_c_A": [5.21, 5.078, 5.092], "volume_per_cation_site_A3": 33.68, "by_element": {"Tm": {"coordination": 6.8, "bond_A": 2.26, "bader_charge_e": 2.22}, "Hf": {"coordination": 6.5, "bond_A": 2.127, "bader_charge_e": 2.73}, "O": {"coordination": 3.4, "bond_A": 2.14, "bader_charge_e": -1.38}}, "mean_anion_shifts_from_fluorite_A": {"tetragonal_along_a": 0.264, "polar_along_c": -0.137, "antipolar_along_c": -0.132}}, "gap_eV": {"r²SCAN+rVV10": 4.53, "HSE06": 5.67}}}, "changes": {"from": "HfO2, stress-free", "the barrier to uniform reversal by the tetragonal structure, in meV per formula unit": {"r²SCAN+rVV10": -46.3, "r²SCAN": -43.0, "PBEsol": -43.3, "LDA": -47.2, "HSE06": -42.8, "methods_agree_on_the_sign": "yes"}, "the barrier to uniform reversal with the layers changing roles, in meV per formula unit": "Not compared, as the two cases' bands pass by different structures halfway.", "the barrier to uniform reversal across the cation planes, in meV per formula unit": {"r²SCAN+rVV10": 15.1, "r²SCAN": 9.3, "PBEsol": 7.0, "LDA": 12.1, "HSE06": 4.5, "methods_agree_on_the_sign": "yes"}, "the barrier on the lowest free path found, in meV per formula unit": {"methods_agree_on_the_sign": "yes", "note": "The two paths lead to different reversed states, by different routes, which the methods can rank differently."}, "the polarisation that reverses by the tetragonal structure, in μC/cm²": {"r²SCAN+rVV10": -15.3, "r²SCAN": -14.4, "PBEsol": -15.4, "LDA": -17.3, "methods_agree_on_the_sign": "yes"}, "the polarisation that reverses across the cation planes, in μC/cm²": {"r²SCAN+rVV10": 1.8, "r²SCAN": 1.1, "PBEsol": 2.0, "LDA": 3.4, "methods_agree_on_the_sign": "yes"}}, "r²SCAN+rVV10_structure_at_the_top_by_the_tetragonal_structure": {"cell_A": [[10.386, 0.0, 0.0], [0.0, 10.165, 0.0], [0.0, 0.0, 10.175]], "fractional_positions": {"Tm": "0.9849 0.0075 0.0229; 0.2519 0.5112 0.2774; 0.4958 0.5011 0.5162; 0.4969 0.7536 0.7670", "Hf": "0.9942 0.0048 0.5260; 0.0122 0.2522 0.2764; 0.0021 0.2559 0.7715; 0.9935 0.5098 0.0265; 0.9897 0.5077 0.5274; 0.0178 0.7506 0.2740; 0.0067 0.7412 0.7789; 0.2381 0.0057 0.2617; 0.2504 0.9978 0.7719; 0.2327 0.2399 0.0033; 0.2415 0.2426 0.5233; 0.2586 0.5073 0.7749; 0.2501 0.7559 0.0215; 0.2393 0.7395 0.5313; 0.4929 0.0069 0.0218; 0.4998 0.0148 0.5366; 0.5124 0.2368 0.2771; 0.4985 0.2547 0.7771; 0.5171 0.5063 0.0065; 0.5158 0.7310 0.2519; 0.7658 0.0105 0.2810; 0.7622 0.0058 0.7687; 0.7352 0.2462 0.0308; 0.7401 0.2493 0.5295; 0.7672 0.5127 0.2761; 0.7578 0.5114 0.7733; 0.7432 0.7634 0.0098; 0.7339 0.7476 0.5186", "O": "0.1361 0.1327 0.1447; 0.1063 0.1145 0.3924; 0.1447 0.1098 0.6414; 0.1079 0.1261 0.8898; 0.1148 0.3784 0.1275; 0.1604 0.3514 0.3819; 0.0851 0.3533 0.6177; 0.1555 0.3635 0.8688; 0.1458 0.6372 0.1443; 0.1111 0.6219 0.4038; 0.1329 0.6085 0.6517; 0.1131 0.6188 0.8990; 0.1085 0.8795 0.1407; 0.1749 0.8657 0.3866; 0.0875 0.8579 0.6312; 0.1488 0.8631 0.8815; 0.3835 0.1453 0.1424; 0.3635 0.0957 0.3995; 0.3944 0.1320 0.6534; 0.3512 0.1235 0.8933; 0.4045 0.3729 0.3610; 0.3392 0.3744 0.6402; 0.3965 0.3751 0.9067; 0.4045 0.5969 0.1430; 0.3701 0.6721 0.3901; 0.3742 0.6262 0.6438; 0.3606 0.6251 0.9009; 0.3573 0.8708 0.1706; 0.3438 0.8884 0.6268; 0.3864 0.8828 0.9049; 0.6377 0.1065 0.1520; 0.6148 0.1193 0.4067; 0.6390 0.1153 0.6523; 0.5961 0.1361 0.9070; 0.5744 0.3530 0.1262; 0.6689 0.3602 0.3741; 0.5947 0.3554 0.6367; 0.6549 0.3789 0.8868; 0.6542 0.6171 0.1378; 0.6210 0.6173 0.3842; 0.6451 0.6175 0.6409; 0.6192 0.6280 0.8911; 0.5824 0.8477 0.1029; 0.6425 0.8668 0.3611; 0.5911 0.8618 0.6102; 0.6478 0.8870 0.8749; 0.8813 0.1494 0.1527; 0.8629 0.1454 0.4011; 0.8939 0.1375 0.6465; 0.8472 0.1434 0.8923; 0.8372 0.3995 0.1175; 0.9207 0.4062 0.3659; 0.8401 0.3956 0.6232; 0.9133 0.3994 0.8710; 0.9028 0.6402 0.1489; 0.8645 0.6467 0.3959; 0.8890 0.6419 0.6455; 0.8624 0.6347 0.8979; 0.8314 0.8933 0.1294; 0.9202 0.9018 0.3665; 0.8336 0.9011 0.6094; 0.8947 0.8812 0.8692"}}, "run_times": ["tighter r²SCAN+rVV10 relaxations of the phases in our DFT code, 12 runs (94 atoms): 60 to 355 s each on 8 vCPUs (AMD EPYC 9755, Intel Xeon Platinum 8488C).", "one route's r²SCAN+rVV10 relaxations and elastic bands in our DFT code, with starts and steps from PET-MAD, 4 runs (94 atoms): 1,078 to 3,389 s each on 8 vCPUs (AMD EPYC 9755).", "a search for paths with PET-MAD, and its r²SCAN+rVV10 saddles in our DFT code, 2 runs (94 atoms): 894 to 1,885 s each on 16 vCPUs (AMD EPYC 9755).", "r²SCAN+rVV10 single points in our DFT code, with a search for lower electronic states and Bader charges (94 atoms): 2,226 s on 8 vCPUs (AMD EPYC 9755).", "the phases, bands and saddle relaxed again in r²SCAN, in our DFT code, with steps from PET-MAD (94 atoms): 2,636 s on 8 vCPUs (AMD EPYC 9755).", "tighter r²SCAN relaxations of the phases in our DFT code (94 atoms): 272 s on 8 vCPUs (AMD EPYC 9755).", "r²SCAN single points in our DFT code, with a search for lower electronic states (94 atoms): 833 s on 8 vCPUs (AMD EPYC 9755).", "the phases, bands and saddle relaxed again in PBEsol, in our DFT code, with steps from PET-MAD (94 atoms): 2,091 s on 8 vCPUs (AMD EPYC 9755).", "tighter PBEsol relaxations of the phases in our DFT code (94 atoms): 261 s on 8 vCPUs (AMD EPYC 9755).", "PBEsol single points in our DFT code, with a search for lower electronic states (94 atoms): 565 s on 8 vCPUs (AMD EPYC 9755).", "the phases, bands and saddle relaxed again in LDA, in our DFT code, with steps from PET-MAD (94 atoms): 2,394 s on 8 vCPUs (AMD EPYC 9755).", "tighter LDA relaxations of the phases in our DFT code (94 atoms): 235 s on 8 vCPUs (AMD EPYC 9755).", "LDA single points in our DFT code, with a search for lower electronic states (94 atoms): 491 s on 8 vCPUs (AMD EPYC 9755).", "HSE06 single points in our DFT code, with a search for lower electronic states, 2 runs (94 atoms): 18 to 81 s each on one H100.", "r²SCAN+rVV10 single points in our DFT code, with a search for lower electronic states and Berry phases (94 atoms): 3,032 s on 8 vCPUs (AMD EPYC 9755).", "r²SCAN single points in our DFT code, with a search for lower electronic states and Berry phases (94 atoms): 2,856 s on 8 vCPUs (AMD EPYC 9755).", "PBEsol single points in our DFT code, with a search for lower electronic states and Berry phases (94 atoms): 1,818 s on 8 vCPUs (AMD EPYC 9755).", "LDA single points in our DFT code, with a search for lower electronic states and Berry phases (94 atoms): 1,729 s on 8 vCPUs (AMD EPYC 9755).", "r²SCAN+rVV10 single points in our DFT code, with a search for lower electronic states, 2 runs (94 atoms): 308 to 320 s each on 8 vCPUs (AMD EPYC 9755)."]}